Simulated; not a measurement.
{"material": "Zr₂Pd on Si(001)", "family": "metallic compounds on silicon and germanium", "design": {"semiconductor": "Si", "face": "(001)", "contact": "Zr2Pd"}, "name": "Zr₂Pd on Si(001)", "semiconductor": "Si", "semiconductor_face": "(001)", "contact": "Zr2Pd", "contact_structure": "relaxed from COD 1522408", "contact_space_group": "I4/mmm", "spin": "none, so any magnetic order is left out", "terminating_element": null, "segregated_element": null, "method": "Periodic cells of alternating semiconductor and contact, each with two interfaces and its own orientation of the contact, which takes the strain. The learned potential PET-MAD chose each cell's endings and arrangement. Our DFT code then relaxed all but the semiconductor's middle in r²SCAN (PAW, 480 eV). A barrier joins r²SCAN's Fermi level to the bulk's HSE06 band edges through the electrostatic potential in that middle, with spin–orbit coupling in the valence edge. It and the interface energy are means of the cell's two interfaces. The interface energy is against the bulk semiconductor and the strained contact, whose strain energy is the learned potential's, at the chemical potentials given, which are in the middle of any range that is left free, and against the pure element for any added atoms. That with no reservoir has each cell at the potentials that favour it least, of those that the two crystals allow. A relaxation has settled once its forces are under 0.12 eV/Å and the next step promises under 0.03 eV, or once they are under 0.35 eV/Å and two steps have gained under 0.03 eV.", "check_against_measurements": {"summary": "This method failed its comparison with measurements on such contacts. Against published barriers of 12 compound contacts on Si and Ge, half of them sputtered nitrides and most with one reading, it was 0.30 eV off (root mean square). The difference between two contacts was 0.36 eV off, which is worse than the 0.26 eV of predicting none, and had the right sign in only 7 of 18 pairs that differ by 0.2 eV or more. Three of the nitrides, including the worst miss, had an amorphous layer at the interface, which the calculation lacks, but it fails without them too. SiGe and interface energies are unchecked. So these values are this method's, and aren't known to be a real contact's.", "properties": {}}, "notes": ["every interface is clean and at 0 K; the search lets the outer 3 to 4 Å of each crystal mix, which for a reactive metal can take up most or all of the contact, as that may be only 11 Å thick", "the search is short and can miss the lowest arrangement, and the barriers have no image lowering or band bending", "the k-mesh is shifted to leave out the zone's centre, so states at a band's very edge aren't sampled; a negative barrier means that the Fermi level lies in the band, and its size is rough", "VASP supplied the band edges' small steps from the k-mesh to the true extrema, and the spin–orbit shift"], "caution": "Some of these results are doubtful; see the notes after them.", "electron_barrier_eV": 0.29, "hole_barrier_eV": 0.83, "hse06_band_gap_eV": 1.12, "interface_energy_J_per_m2": -0.61, "interface_energy_with_no_reservoir_J_per_m2": -0.51, "values_are": "means over the cells", "cells_without_a_result": 0, "barrier_standard_error_eV": 0.14, "barrier_standard_error_is": "from the 0.14 eV by which such a contact's cells usually scatter", "chemical_potentials_against_the_elements_eV": {"Si": 0.0, "Zr": -0.38, "Pd": -0.75}, "cells": [{"contact_face": "(001)", "contact_strains_percent": [3.2, 3.2], "area_angstrom2": 59.2, "formula": "Pd15Si74Zr32", "electron_barrier_eV": 0.29, "hole_barrier_eV": 0.83, "interface_energy_J_per_m2": -0.61, "rough_electron_barriers_at_the_semiconductors_upper_and_lower_faces_from_the_field_in_its_middle_eV": [0.36, 0.21], "depth_of_the_deepest_atom_whose_bonding_differs_from_the_bulks_angstrom": 3.9, "k_mesh": [4, 4, 1], "largest_force_eV_per_angstrom": 0.068, "relaxation_settled": true, "thickest_mixed_layer_angstrom": 4.2, "contact_atoms": 47, "contact_atoms_over_3.6_angstrom_from_the_semiconductors": 18, "structure_from_the_learned_potential": {"lattice_angstrom": [[7.693, 0.0, 0.0], [0.0, 7.693, 0.0], [1.093, -3.142, 39.609]], "species": ["Zr", "Zr", "Zr", "Zr", "Zr", "Pd", "Pd", "Pd", "Pd", "Zr", "Si", "Si", "Pd", "Zr", "Zr", "Si", "Si", "Zr", "Si", "Zr", "Zr", "Si", "Si", "Si", "Si", "Si", "Zr", "Si", "Si", "Si", "Si", "Si", "Si", "Si", "Si", "Si", "Si", "Si", "Si", "Si", "Si", "Si", "Si", "Si", "Si", "Si", "Si", "Si", "Si", "Si", "Si", "Si", "Si", "Si", "Si", "Si", "Si", "Si", "Si", "Si", "Si", "Si", "Si", "Si", "Si", "Si", "Si", "Si", "Si", "Si", "Si", "Si", "Si", "Si", "Si", "Si", "Si", "Si", "Si", "Si", "Si", "Si", "Si", "Si", "Si", "Zr", "Si", "Si", "Si", "Zr", "Zr", "Zr", "Zr", "Si", "Si", "Si", "Pd", "Pd", "Pd", "Pd", "Pd", "Zr", "Zr", "Zr", "Zr", "Zr", "Zr", "Zr", "Zr", "Zr", "Zr", "Pd", "Pd", "Pd", "Pd", "Pd", "Zr", "Zr", "Zr", "Zr", "Zr"], "cartesian_positions_angstrom": [[0.781, 5.068, -15.624], [3.995, 6.608, -15.617], [6.996, 0.425, -15.526], [5.444, 3.545, -15.504], [2.313, 1.996, -15.448], [3.088, 4.474, -14.317], [1.761, 7.232, -14.116], [4.527, 1.04, -13.977], [7.617, 2.95, -13.859], [6.869, 5.861, -13.014], [6.818, 0.893, -12.784], [1.517, 4.287, -12.55], [4.985, 3.688, -12.596], [3.803, 6.59, -12.13], [1.902, 1.338, -11.965], [4.739, 1.553, -11.566], [1.305, 6.273, -11.213], [7.197, 3.024, -10.88], [5.397, 5.131, -10.726], [3.003, 3.634, -10.238], [6.71, -0.11, -10.182], [3.466, 0.576, -9.788], [1.256, 1.642, -9.241], [5.332, 2.029, -8.958], [1.223, 5.722, -8.885], [6.684, 5.047, -8.88], [4.018, 5.879, -8.39], [1.936, 3.698, -7.639], [1.806, 0.007, -7.58], [5.768, 0.125, -7.533], [5.741, 3.669, -7.319], [3.759, 3.871, -6.1], [3.804, 0.018, -6.172], [0.064, 3.808, -6.12], [-0.037, 0.005, -6.103], [3.846, 5.77, -4.76], [3.846, 1.923, -4.76], [0.0, 5.77, -4.76], [0.0, 1.923, -4.76], [5.77, 1.923, -3.4], [5.77, 5.77, -3.4], [1.923, 1.923, -3.4], [1.923, 5.77, -3.4], [5.77, 3.846, -2.04], [5.77, 7.693, -2.04], [1.923, 3.846, -2.04], [1.923, 7.693, -2.04], [0.0, 0.0, -0.68], [0.0, 3.846, -0.68], [3.846, 0.0, -0.68], [3.846, 3.846, -0.68], [0.0, 1.923, 0.68], [0.0, 5.77, 0.68], [3.846, 1.923, 0.68], [3.846, 5.77, 0.68], [1.923, 5.77, 2.04], [1.923, 1.923, 2.04], [5.77, 5.77, 2.04], [5.77, 1.923, 2.04], [1.923, 7.693, 3.4], [1.923, 3.846, 3.4], [5.77, 7.693, 3.4], [5.77, 3.846, 3.4], [3.846, 3.846, 4.76], [3.846, 0.0, 4.76], [0.0, 3.846, 4.76], [0.0, 0.0, 4.76], [3.856, 5.77, 6.13], [3.838, 1.922, 6.138], [7.698, 5.77, 6.078], [7.673, 1.921, 6.151], [5.818, 5.769, 7.44], [1.891, 5.766, 7.45], [5.743, 1.912, 7.513], [1.917, 1.917, 7.518], [5.822, 3.888, 8.825], [5.853, 7.636, 8.85], [1.955, 7.656, 8.853], [1.923, 3.872, 8.852], [3.91, 4.11, 10.177], [3.929, 7.386, 10.193], [7.688, 3.673, 10.288], [0.047, 0.205, 10.293], [3.799, 1.902, 10.872], [6.887, 5.795, 10.98], [1.921, 5.746, 11.077], [5.948, 1.958, 11.912], [1.68, 1.957, 11.965], [5.601, 5.797, 12.893], [7.596, 0.049, 13.046], [3.716, 0.053, 13.048], [3.844, 3.738, 13.055], [7.647, 3.899, 13.055], [1.928, 5.772, 13.845], [5.739, 1.93, 14.235], [1.894, 1.944, 14.286], [5.824, 5.786, 15.303], [1.305, 7.562, 15.487], [2.537, 4.002, 15.511], [3.9, 1.262, 15.572], [7.603, 2.608, 15.564], [6.492, 0.368, 16.758], [3.476, 6.478, 16.755], [5.03, 3.497, 16.766], [0.364, 5.073, 16.757], [1.914, 1.931, 17.242], [5.757, 5.773, 18.777], [2.692, 4.31, 18.861], [7.244, 2.713, 18.844], [4.291, 1.153, 18.851], [1.136, 7.256, 18.856], [6.514, 0.292, 20.476], [3.509, 6.573, 20.474], [0.295, 5.045, 20.475], [5.007, 3.527, 20.48], [1.957, 1.924, 20.48], [5.747, 5.79, 22.142], [2.683, 4.265, 22.085], [7.327, 2.67, 22.034], [4.232, 1.152, 22.11], [1.151, 7.297, 22.113]]}, "structure_relaxed_in_r2scan": {"lattice_angstrom": [[7.693, 0.0, 0.0], [0.0, 7.693, 0.0], [1.071, -3.131, 39.623]], "species": ["Zr", "Zr", "Zr", "Zr", "Zr", "Pd", "Pd", "Pd", "Pd", "Zr", "Si", "Si", "Pd", "Zr", "Zr", "Si", "Si", "Zr", "Si", "Zr", "Zr", "Si", "Si", "Si", "Si", "Si", "Zr", "Si", "Si", "Si", "Si", "Si", "Si", "Si", "Si", "Si", "Si", "Si", "Si", "Si", "Si", "Si", "Si", "Si", "Si", "Si", "Si", "Si", "Si", "Si", "Si", "Si", "Si", "Si", "Si", "Si", "Si", "Si", "Si", "Si", "Si", "Si", "Si", "Si", "Si", "Si", "Si", "Si", "Si", "Si", "Si", "Si", "Si", "Si", "Si", "Si", "Si", "Si", "Si", "Si", "Si", "Si", "Si", "Si", "Si", "Zr", "Si", "Si", "Si", "Zr", "Zr", "Zr", "Zr", "Si", "Si", "Si", "Pd", "Pd", "Pd", "Pd", "Pd", "Zr", "Zr", "Zr", "Zr", "Zr", "Zr", "Zr", "Zr", "Zr", "Zr", "Pd", "Pd", "Pd", "Pd", "Pd", "Zr", "Zr", "Zr", "Zr", "Zr"], "cartesian_positions_angstrom": [[0.781, 5.058, -15.634], [4.002, 6.569, -15.58], [7.011, 0.442, -15.518], [5.464, 3.53, -15.537], [2.324, 1.949, -15.496], [3.084, 4.374, -14.35], [1.768, 7.188, -14.171], [4.573, 1.084, -14.043], [7.615, 2.928, -13.917], [6.783, 5.911, -13.088], [6.791, 0.924, -12.769], [1.435, 4.36, -12.611], [4.994, 3.702, -12.63], [3.802, 6.688, -12.055], [1.841, 1.357, -11.939], [4.686, 1.602, -11.614], [1.256, 6.325, -11.293], [7.191, 3.073, -10.894], [5.389, 5.122, -10.742], [2.946, 3.706, -10.334], [6.713, -0.077, -10.198], [3.45, 0.653, -9.767], [1.23, 1.722, -9.23], [5.358, 2.028, -8.968], [1.156, 5.687, -8.972], [6.6, 5.168, -8.85], [3.947, 5.942, -8.535], [1.949, 3.706, -7.677], [1.808, -0.015, -7.654], [5.773, 0.125, -7.526], [5.75, 3.67, -7.347], [3.764, 3.872, -6.11], [3.8, 0.011, -6.175], [0.081, 3.804, -6.134], [-0.015, 0.003, -6.124], [3.846, 5.77, -4.76], [3.846, 1.923, -4.76], [0.0, 5.77, -4.76], [0.0, 1.923, -4.76], [5.77, 1.923, -3.4], [5.77, 5.77, -3.4], [1.923, 1.923, -3.4], [1.923, 5.77, -3.4], [5.77, 3.846, -2.04], [5.77, 7.693, -2.04], [1.923, 3.846, -2.04], [1.923, 7.693, -2.04], [0.0, 0.0, -0.68], [0.0, 3.846, -0.68], [3.846, 0.0, -0.68], [3.846, 3.846, -0.68], [0.0, 1.923, 0.68], [0.0, 5.77, 0.68], [3.846, 1.923, 0.68], [3.846, 5.77, 0.68], [1.923, 5.77, 2.04], [1.923, 1.923, 2.04], [5.77, 5.77, 2.04], [5.77, 1.923, 2.04], [1.923, 7.693, 3.4], [1.923, 3.846, 3.4], [5.77, 7.693, 3.4], [5.77, 3.846, 3.4], [3.846, 3.846, 4.76], [3.846, 0.0, 4.76], [0.0, 3.846, 4.76], [0.0, 0.0, 4.76], [3.858, 5.772, 6.148], [3.856, 1.924, 6.122], [7.703, 5.77, 6.092], [7.672, 1.923, 6.14], [5.827, 5.771, 7.469], [1.893, 5.775, 7.489], [5.751, 1.921, 7.516], [1.929, 1.925, 7.483], [5.861, 3.88, 8.861], [5.867, 7.658, 8.868], [1.933, 7.709, 8.872], [1.936, 3.841, 8.863], [3.94, 4.119, 10.195], [3.939, 7.399, 10.192], [7.728, 3.609, 10.345], [0.036, 0.29, 10.358], [3.69, 1.91, 10.893], [6.952, 5.799, 11.013], [1.947, 5.76, 10.94], [5.874, 1.932, 11.999], [1.561, 1.938, 11.947], [5.582, 5.785, 12.894], [7.565, 0.046, 13.091], [3.699, 0.074, 13.044], [3.794, 3.721, 13.057], [7.601, 3.863, 13.071], [1.914, 5.771, 13.782], [5.709, 1.95, 14.302], [1.886, 1.927, 14.28], [5.801, 5.78, 15.309], [1.346, 7.526, 15.52], [2.504, 4.012, 15.53], [3.896, 1.229, 15.614], [7.61, 2.57, 15.587], [6.475, 0.356, 16.793], [3.476, 6.441, 16.804], [5.047, 3.493, 16.798], [0.356, 5.087, 16.775], [1.914, 1.924, 17.261], [5.764, 5.768, 18.817], [2.718, 4.295, 18.87], [7.244, 2.735, 18.844], [4.286, 1.116, 18.859], [1.108, 7.242, 18.859], [6.533, 0.35, 20.476], [3.472, 6.557, 20.513], [0.365, 5.002, 20.479], [4.97, 3.436, 20.501], [1.919, 1.931, 20.494], [5.748, 5.772, 22.159], [2.687, 4.231, 22.12], [7.307, 2.692, 22.065], [4.2, 1.126, 22.135], [1.134, 7.307, 22.129]]}}], "notes_on_the_results": {"notes": ["in its cell the two crystals have mixed, so the interface isn't abrupt: the barrier there is that of the mixed layer found, and not of the contact's own crystal and face, and the interface energy includes the heat of that reaction, as far as this thin cell and short search let it go", "the search could add or remove atoms at the chemical potentials given, as if from a reservoir, and the interface energy includes what that gained; had the two crystals been their only source, with pure elements left over, the same cells would give −0.51 J/m², or less if those elements reacted in turn"]}, "run_times": ["structure search with the learned potential PET-MAD (121 atoms): 653 s on 16 vCPUs (AMD EPYC).", "r²SCAN relaxation in our DFT code (121 atoms): 136 s on 16 vCPUs (Intel Xeon).", "r²SCAN single point in our DFT code (121 atoms): 489 s on 16 vCPUs (Intel Xeon)."]}